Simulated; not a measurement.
{"formula": "Sc2Pd5Pt", "space_group": "Pbam", "property": "plasma frequency and Fermi velocity", "method": {"name": "r²SCAN", "program": "The DFT code and BoltzTraP2 26.3.1", "known_error": "In our tests on 28 metals, its plasma frequencies missed the measured ones by 13% in the median and were mostly too high, most of all in the magnets Fe and FeSn, at 1.7 and 2.6 times the measured."}, "notes": ["BoltzTraP2 interpolated the bands from 2536 irreducible k-points. The sums over the Fermi surface are at 300 K, without spin–orbit coupling. The plasma frequency is Drude's, unscreened. All electrons are taken to have one mean free path λ, which isn't calculated. Correlations that make electrons heavier are left out."], "structure": {"cell": {"a": 5.618, "b": 11.24, "c": 3.978}, "sites": [["Sc", "4g", 0.2479, 0.3761, 0], ["Pd", "2b", 0, 0, 0.5], ["Pd", "4g", 0.2503, 0.6255, 0], ["Pd", "4h", -0.0002, 0.25, 0.5], ["Pt", "2d", 0, 0.5, 0.5]], "relaxed_in": "r²SCAN", "starting_structure": "a calculated one from the Alexandria database"}, "values": {"plasma_frequency_eV": 4.34, "rms_fermi_velocity_1e5_m_per_s": 4.2, "resistivity_times_mean_free_path_1e-16_ohm_m2": 12.6, "lowest_plasma_frequency_eV": 4.02, "highest_plasma_frequency_eV": 4.55, "resistivity_times_mean_free_path_along_best_axis_1e-16_ohm_m2": 11.7, "resistivity_times_mean_free_path_along_worst_axis_1e-16_ohm_m2": 14.1}, "ground_state": {"method": "r²SCAN", "program": "dft", "energy_above_hull_meV_per_atom": 2, "magnetic_order": "none"}, "notes_on_the_results": {"notes": ["The plasma frequency is 4.55 eV along a, 4.42 along b and 4.02 along c, with a root mean square of 4.34. On their own k-mesh, these sums have 0.64 states per eV and atom at the Fermi level.", "The resistivity times λ is 11.7 × 10⁻¹⁶ Ω m² along a, 12.2 along b and 14.1 along c, with a harmonic mean of 12.6."]}, "run_times": {"this_property": ["r²SCAN single point with band energies, 13 runs (16 atoms, 180 k-points): from 14 s (bands at 64 k-points) to 76 s (bands at 320 k-points) on 16 vCPUs, summing to 10 min.", "BoltzTraP2, band interpolation and Boltzmann transport, 5 runs (16 atoms): from 6 s (10 bands, 368 irreducible k-points) to 55 s (10 bands, 2,536 irreducible k-points) on 4 vCPUs (Intel Xeon), summing to 94 s.", "Together these used 2.9 vCPU-hours."]}}